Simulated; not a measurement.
{"formula": "Cs2RbYCl6", "space_group": "Pmmn", "property": "Bader charges", "method": {"name": "r²SCAN+rVV10, with Bader's analysis of the density", "program": "our DFT code", "known_error": "In our tests on over 100 crystals, our DFT code's and VASP's mean charges of an element differed by 0.01 e in the median, and by about 0.3 e at most, in perchlorates, where our DFT code's match a calculation with all the electrons."}, "notes": ["A Bader charge is not an oxidation state: in a salt it's usually smaller, and in an alloy it also counts how the atoms share the space.", "Our own script averages the atoms' charges, and gives any maximum of the density on a bond between two like atoms of a non-metal or metalloid to those atoms.", "The remaining notes are on the crystal's structure and ground state.", "The gap of a halide in r²SCAN+rVV10 is typically 25 to 35% too narrow, by our tests."], "values": {"mean_charges_e": {"Cs": 0.89, "Rb": 0.86, "Y": 2.17, "Cl": -0.8}, "mean_basin_volumes_Å3": {"Cs": 39.8, "Rb": 27.0, "Y": 13.6, "Cl": 35.5}}, "structure": {"origin_choice": 2, "cell": {"a": 7.61, "b": 11.26, "c": 8.645}, "sites": [["Cs", "4e", 0.25, 0.0256, 0.1953], ["Rb", "2a", 0.25, 0.25, 0.7015], ["Y", "2b", 0.25, 0.75, 0.7913], ["Cl", "4e", 0.25, 0.5171, 0.7959], ["Cl", "4f", 0.0031, 0.25, 0.4123], ["Cl", "4f", 0.5121, 0.25, 0.986]], "relaxed_in": "r²SCAN+rVV10", "starting_structure": "a calculated one from the Alexandria database"}, "ground_state": {"method": "r²SCAN+rVV10", "program": "our DFT code", "energy_above_hull_meV_per_atom": 32, "magnetic_order": "none"}, "notes_on_the_results": {"notes": ["The basins leave out 10% of the cell, where the density is under 0.001 electrons per bohr³."]}, "run_times": {"this_property": ["Our DFT code, r²SCAN+rVV10 single point with Bader charges (20 atoms, 72 k-points): 19 s on 16 vCPUs (Intel Xeon)."]}}